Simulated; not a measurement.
{"formula": "BiCuF6", "space_group": "R-3", "property": "lattice thermal conductivity", "of": {"temperature_K": 300}, "method": {"name": "the phonons' Boltzmann equation with three-phonon, four-phonon and isotope scattering but none by spins, and wave-like tunnelling between branches, on forces from r²SCAN", "program": "The DFT code, phono3py 4.13 and FourPhonon 1.3, with our own scripts for the force constants", "known_error": "In our tests near 300 K, some in PBEsol, crystals that were too anharmonic for this method or had imaginary modes came out at 0.3 to 4 times the measured value."}, "notes": ["The crystal is taken as perfectly ordered, and any mixing of its elements on one kind of site, as in a solid solution, would usually lower the conductivity, and greatly if their masses differ widely.", "Wavevectors q are in the reciprocal axes of the conventional cell.", "The vibrations are calculated without spin–orbit coupling, which can shift them with such heavy atoms.", "The remaining notes are on the crystal's structure and ground state.", "r²SCAN can choose the wrong magnetic order, or give one to a crystal that really has none."], "caution": "Some of these results are doubtful; see the notes after them.", "structure": {"cell": {"a": 5.244, "c": 14.45}, "sites": [["Bi", "3a", 0, 0, 0], ["Cu", "3b", 0, 0, 0.5], ["F", "18f", 0.0365, 0.3773, 0.2432]], "relaxed_in": "r²SCAN", "starting_structure": "a calculated one, made by putting other elements into a structure from the Materials Project or the Crystallography Open Database and relaxing it with the learned potential PET-OMat"}, "values": {"conductivity_W_per_m_K": null}, "ground_state": {"method": "r²SCAN", "program": "dft", "energy_above_hull_meV_per_atom": 31, "magnetic_order": "antiferromagnetic"}, "notes_on_the_results": {"notes": ["The conductivity isn't settled, since at 300 K the calculated widths of its phonons are on average 11.5% of their frequencies, and we trust this perturbation theory only up to 8%. The fitted force constants give no imaginary phonon.", "The solution itself came to 0.92 W/(m K), as a mean over directions. That and the figures below may be far off, and count as no values. In our tests, crystals that were too anharmonic mostly came out at 0.4 to 0.9 times their measured conductivities, but CuI at 4 times. The force constants were fitted to the forces in 84 randomly displaced supercells, without the long-range forces of Born charges, which couldn't be calculated.", "By direction, the solution came to 0.81 W/(m K) in the plane of a and b, and 1.14 along c.", "The forces are those of the antiferromagnetic state that was calculated, at 0 K. Its spins then have less symmetry than the crystal, so the fit averages the force constants over their domains, and misses the harmonic forces by 2.9%. Heat that the spins carry is left out, and so is their scattering of phonons. That scattering would lower the lattice's part, above all where the spins are disordered. In our test at 300 K, MnF₂, MnO and MnTe, and NiO and Fe₂O₃ with a U, came out at 0.7 to 1.4 times their measured conductivities, but Cr₂O₃ at 3.4 times.", "The heat capacity is 2.52 MJ/(m³ K). In displacements as large as classical thermal motion's, the cubic forces are 23% of the harmonic ones. The strongest bonds set that figure, which says little of a loosely held atom. Over all the modes, most of which carry little heat, the phonons' widths are on average 11.5% of their frequencies. Four-phonon collisions make 33% of the scattering of those that carry the heat.", "Half of the heat is carried by phonons below 42 cm⁻¹, and nine tenths below 447, in a spectrum that reaches 520 and whose widest gap runs from 325 to 361. Half is carried by free paths of over 0.92 nm, in modes that hold 3.9% of the heat capacity. Half is carried by phonons that are faster than 2.0 km/s, and half by those that live longer than 0.76 ps. These medians follow whichever modes still carry the heat, so more scattering can raise them.", "By frequency, in steps of 50 cm⁻¹ from zero, the shares of the heat are 54, 2, 10, 4, 2, 3, 2, 7, 5 and 8%, with 1% above 500. By branch, counted from the lowest at each wavevector, the first 6 carry 12, 27, 15, 3, 2 and 3%, and the other 18 together 37%.", "These are the 8 modes with the largest shares of the heat on this mesh of 1,089 wavevectors, each with its number of equivalent wavevectors, its frequency, speed and lifetime, and their joint share: branch 3 at q = (1/11, 0, 0), ×6, 20 cm⁻¹, 3.5 km/s, 6.7 ps, 5.2%; branch 2 at q = (0, 1/11, 1/3), ×6, 20 cm⁻¹, 2.9 km/s, 6.5 ps, 3.5%; branch 2 at q = (1/11, 0, 0), ×6, 14 cm⁻¹, 3.0 km/s, 6.0 ps, 3.4%; branch 2 at q = (1/11, 0, 1/3), ×6, 28 cm⁻¹, 3.2 km/s, 3.5 ps, 2.4%; branch 2 at q = (2/11, −1/11, 1/3), ×6, 31 cm⁻¹, 3.0 km/s, 5.0 ps, 2.3%; branch 3 at q = (1/11, 0, 1/3), ×6, 33 cm⁻¹, 3.2 km/s, 3.0 ps, 2.0%; branch 1 at q = (1/11, 0, 0), ×6, 9 cm⁻¹, 2.2 km/s, 5.9 ps, 1.9%; branch 3 at q = (1/11, 1/11, 0), ×6, 34 cm⁻¹, 3.0 km/s, 3.5 ps, 1.7%. The modes nearest Γ also stand for the longer waves that the mesh misses, so their shares, and those of the lowest frequencies, depend on the mesh. The four-phonon rates are sampled at random, so the lifetime and share of a mode that is scattered mostly that way can be far off.", "It would be 37% higher without four-phonon scattering, the same with one isotope of each element, and the same by relaxation times, which treat every collision as resisting the flow. Tunnelling between modes gives 45% of it, or 0.41 W/(m K), which is left out of the shares of the heat above. Our own correction for the longest sound waves, which phono3py's mesh samples poorly, gives 5% of the conductivity. In grains of 100 nm, whose walls scatter every phonon, it is 0.89 W/(m K), or 97% as much. That includes 0.41 W/(m K) of tunnelling, which was calculated again with the walls' scattering added to the modes' widths. Of the heat in those grains, tunnelling aside, half is carried below 47 cm⁻¹ and nine tenths below 449, and the lowest three branches carry 52%. With tunnelling, the conductivity within such a grain is 0.79 W/(m K) along a, 0.79 along b and 1.10 along c. Tunnelling isn't calculated again for the mean values without four-phonon scattering and with one isotope of each element, but is held at 0.41 W/(m K).", "By the fitted force constants, the lowest optical mode at Γ is 119 cm⁻¹, with 100% of its kinetic energy on F; and the lowest mode of the waves that double the cell, at q = (1/2, 0, 1/2), is 13 cm⁻¹, moving the atoms mostly perpendicular to c, with 51% of its kinetic energy on F and 49% on Bi. Under 40 cm⁻¹ the fit can be off by tens of cm⁻¹, and can hide a weak instability. A mode can be low because its atoms are heavy, so these shares needn't show which atom is held most loosely.", "At 300 K its phonons are strongly damped. Heat then also shifts their frequencies, which is left out, and can change the value by a third or more.", "Its harmonic spectrum, by frozen waves, leaves it unsettled whether any mode is imaginary. The lowest came out at 3i cm⁻¹ at q = (1/2, 0, 1/2).", "The remaining notes are on the crystal's structure and ground state.", "In its magnetic order, a distortion strains the crystal by up to 0.3%, which is averaged out in the structure that is given.", "Without a U, the gap in r²SCAN of a compound with moments on an open d shell can be several times too narrow."]}, "run_times": {"this_property": ["Drawing of randomly displaced supercells: 2 s on 4 vCPUs (AMD EPYC).", "r²SCAN single point, 88 runs (spin-polarised): from 13 s (48 atoms, 2×2×2 k-mesh) to 63 s (80 atoms, 12 k-points) on 16 vCPUs (AMD EPYC), summing to 43 min.", "PBEsol+U single point, 3 runs (16 atoms, spin-polarised): from 10 s (24 k-points, light settings) to 18 s (48 k-points) on 4 vCPUs (AMD EPYC), summing to 39 s.", "PBEsol+U single point (16 atoms, 420 k-points, spin-polarised): 29 s on 16 vCPUs (AMD EPYC).", "PBEsol+U relaxation, 3 runs (16 atoms, spin-polarised): from 26 s (168 k-points, 4 steps) to 60 s (90 k-points, 21 steps) on 16 vCPUs (AMD EPYC), summing to 2.2 min.", "PBEsol+U search for the lowest filling of the orbitals (16 atoms, 12 k-points, spin-polarised, light settings): 68 s on 4 vCPUs (AMD EPYC).", "PBEsol+U single point with band energies (16 atoms, 420 k-points, bands at 430 k-points, spin-polarised): 62 s on 16 vCPUs (AMD EPYC).", "phono3py and FourPhonon, phonon Boltzmann transport with three-phonon scattering and randomly sampled four-phonon processes, after a fit of force constants to given forces (8 atoms, 1,089 three-phonon q-points): 2.9 min on 16 vCPUs (Intel Xeon).", "Together these used 13 vCPU-hours."]}}